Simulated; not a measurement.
{"reaction": "GeCl3(NiPr2) → GeCl3(NHiPr) + propene", "what": "Loss of an alkene from NiPr2 in trichloro(diisopropylamino)germane, in the gas", "ligands": {"NiPr2": "diisopropylamido", "NHiPr": "isopropylamido"}, "about": "Each species is calculated as one uncharged molecule in vacuum, in its lowest form found, whatever its form in a real solid, liquid or vapour. Molecules are chosen to fill series, and some have never been made.", "series": ["Loss of an alkene from NiPr2 in MCl3(NiPr2), in the gas", "Loss of an alkene from X in GeCl3X, in the gas", "Loss of an alkene from NiPr2 in Ge(NiPr2)Z3, in the gas"], "method": {"program": "The DFT code, in Gaussian basis sets, with all electrons and scalar relativity (X2C).", "structures": "Shapes, conformers and spins were searched with the learned potential OrbMol-v2. The lowest few of each spin were then relaxed in PBE0-D3(BJ), which also gave the harmonic vibrations. That used x2c-TZVPPall on C and H, and the energies' basis on other atoms.", "energies": "Single points on those structures, each with a search for lower electronic states, in x2c-TZVPPall (quadruple zeta from K on) with added diffuse functions, and with no counterpoise correction. Open shells are unrestricted, and so is a singlet where that lowers it. Each species has the spin that is lowest in ωB97M-V, which is the main method. ωB97M(2) is a double hybrid.", "CCSD(T)": "On restricted Hartree–Fock orbitals, in x2c-TZVPPall, plus MP2's change on going to x2c-QZVPPall with added diffuse functions. Hf to Hg instead have cc-pwCVTZ-PP and cc-pwCVQZ-PP, with core potentials. The valence is correlated, with any shells just under it, and the rest is frozen. It isn't extrapolated to a complete basis.", "thermal_terms": "An ideal gas at 1 bar, of rigid rotors with PBE0-D3(BJ)'s unscaled harmonic vibrations. The entropy of modes under about 100 cm⁻¹ is damped by Grimme's formula. Only one conformer counts, so entropies and free energies of floppy molecules are rough. All the methods share these terms, and the spin–orbit shift.", "charges_and_bond_orders": "Intrinsic charges and spin populations come from the DFT code's own form of intrinsic atomic orbitals, and bond orders are Wiberg–Mayer indices in similar orbitals.", "spin_orbit_coupling": "Only degenerate radicals' first-order lowering is counted, from their PBE0 orbitals, or for a free atom from the DFT code's built-in PBE atom."}, "check_against_measurements": "This kind of step is unchecked, as the check had no such case. On 16 measured enthalpies of reductive elimination (of H2, CH4, SiH4 or a halogen, mostly from groups 13 and 14), ωB97M-V is off by a mean of 11 kJ/mol (3.7%), and passes the marks that were set beforehand.", "check_of_the_search": "Of 139 random reactions that were searched again, with 2.5 times the effort and other random starts, 0 of 263 species and 2 of 32 saddles came out over 4 kJ/mol lower. The largest fall in a barrier was 41 kJ/mol (13%). The reaction enthalpies moved by a mean of 0.1 kJ/mol (0.04%). That leaves out 1 whose repeat hadn't ended.", "products_less_reactants": {"enthalpy_at_298_K_kJ_per_mol": {"ωB97M-V": 65.3, "PBE0-D3(BJ)": 72.5, "r²SCAN-D4": 62.7, "ωB97M(2)": 67.1, "CCSD(T)": 63.7}, "agreement": "The 5 values agree on its sign. They span 10 kJ/mol, or 15% of ωB97M-V's.", "its_parts_kJ_per_mol": {"ωB97M-V electronic energy": 75.9, "spin–orbit shift": 0.0, "PBE0-D3(BJ) zero-point energy": -13.1, "heating to 298 K": 2.6}, "PBE0-D3(BJ)_entropy_at_298_K_J_per_mol_K": 195, "ωB97M-V_Gibbs_energy_at_1_bar_kJ_per_mol": {"298 K": 7, "500 K": -33, "700 K": -72}, "D3(BJ)_dispersion's_part_of_PBE0's_value_kJ_per_mol": 25.1}, "barrier": {"path": "One step, in the reactant's spin, in which a hydrogen moves from the alkyl group's second carbon to the ligand's donor atom, whose bond to that group breaks. No other mechanism was searched, and one may be faster.", "search": "It's the lowest found in 24 tries with the learned potential OrbMol-v2, refined in PBE0-D3(BJ). Only the potential's own saddle, which lies close by, was followed downhill to both sides.", "check_against_measurements": "This kind of step is unchecked, as the check had no such case. A check on 9 measured activation energies (of β-hydride elimination from alkyls of B, Al and Ga, and of the decay of SiH4, Si2H6 and GeH4) missed its marks, as only 5 gave a saddle in PBE0. With ωB97M-V added for such saddles, 9 of the same cases give one, and ωB97M-V is off by a mean of 10 kJ/mol (6.3%), and most on Si2H6, whose saddle lies under its products. Its changes between like molecules are 83% off, and too few are clear for a verdict.", "from_the_separate_reactants_to_the_saddle_without_tunnelling": {"enthalpy_at_298_K_kJ_per_mol": {"ωB97M-V": 280.2, "PBE0-D3(BJ)": 265.4, "r²SCAN-D4": 242.2, "ωB97M(2)": 279.1, "CCSD(T)": 277.7}, "agreement": "The 5 values agree on its sign. They span 38 kJ/mol, or 14% of ωB97M-V's.", "its_parts_kJ_per_mol": {"ωB97M-V electronic energy": 302.4, "spin–orbit shift": 0.0, "PBE0-D3(BJ) zero-point energy": -23.4, "heating to 298 K": 1.2}, "PBE0-D3(BJ)_entropy_at_298_K_J_per_mol_K": 9, "ωB97M-V_Gibbs_energy_at_1_bar_kJ_per_mol": {"298 K": 277, "500 K": 276, "700 K": 275}, "D3(BJ)_dispersion's_part_of_PBE0's_value_kJ_per_mol": 0.7}, "saddle_in_PBE0-D3(BJ)": {"imaginary_wavenumber_cm⁻¹": 1651, "breaking": [{"bond": "C–H", "length_Å": 1.285, "order": 0.49}, {"bond": "N–C", "length_Å": 2.244, "order": 0.37}], "forming": [{"bond": "N–H", "length_Å": 1.476, "order": 0.3}], "moving_hydrogen's_intrinsic_charge_e": 0.29, "centre's_intrinsic_charge_e": 1.06, "atoms_Å": "Ge 0.000 0.000 0.000; Cl -0.703 1.415 -1.451; Cl 0.137 1.131 1.834; Cl -1.598 -1.407 0.306; C 1.637 -3.027 -0.685; C 2.209 -1.767 -0.045; C 2.174 -1.858 1.473; N 1.593 -0.563 -0.586; C 2.917 1.191 -1.038; C 4.078 0.947 -0.162; C 2.853 0.802 -2.388; H 0.592 -3.166 -0.400; H 1.687 -2.962 -1.772; H 2.198 -3.907 -0.362; H 3.265 -1.709 -0.352; H 1.150 -2.007 1.828; H 2.561 -0.951 1.938; H 2.769 -2.705 1.821; H 2.171 1.885 -0.666; H 4.647 0.070 -0.470; H 3.798 0.865 0.886; H 4.742 1.815 -0.263; H 2.088 -0.109 -1.900; H 2.224 1.382 -3.052; H 3.738 0.354 -2.827"}}, "rates": {"method": "Transition-state theory for this one path, with no tunnelling or recrossing. It's capped where the step or its reverse would outrun the collisions of hard spheres 5 Å across. It's the forward rate alone, in the high-pressure limit, so a small molecule at a reactor's pressure can be far slower, and a surface far faster. The rates aren't checked against measurements, and an error of 10 kJ/mol changes one 8-fold at 300 °C. The methods share their entropies, whose error can be tenfold too, and isn't in the spread.", "200 °C": {"log10_of_the_rate_per_s": {"ωB97M-V": -17.5, "PBE0-D3(BJ)": -15.9, "r²SCAN-D4": -13.3, "ωB97M(2)": -17.4, "CCSD(T)": -17.3}, "spread_across_methods_in_powers_of_ten": 4.2, "in_ωB97M-V": {"set_by": "the saddle", "ΔH_kJ_per_mol": 281, "log10_of_the_prefactor_of_exp(−ΔH/RT)_per_s": 13.5}}, "300 °C": {"log10_of_the_rate_per_s": {"ωB97M-V": -12.1, "PBE0-D3(BJ)": -10.7, "r²SCAN-D4": -8.6, "ωB97M(2)": -12.0, "CCSD(T)": -11.8}, "spread_across_methods_in_powers_of_ten": 3.5, "in_ωB97M-V": {"set_by": "the saddle", "ΔH_kJ_per_mol": 281, "log10_of_the_prefactor_of_exp(−ΔH/RT)_per_s": 13.6}}, "400 °C": {"log10_of_the_rate_per_s": {"ωB97M-V": -8.2, "PBE0-D3(BJ)": -7.1, "r²SCAN-D4": -5.3, "ωB97M(2)": -8.1, "CCSD(T)": -8.0}, "spread_across_methods_in_powers_of_ten": 2.9, "in_ωB97M-V": {"set_by": "the saddle", "ΔH_kJ_per_mol": 282, "log10_of_the_prefactor_of_exp(−ΔH/RT)_per_s": 13.6}}}, "species": [{"species": "GeCl3(NiPr2)", "name": "trichloro(diisopropylamino)germane", "formula": "C6H14Cl3GeN", "spin": "singlet", "starts_relaxed": {"by the learned potential": 32, "by DFT, until clearly higher": 1}, "in_PBE0-D3(BJ)": {"bonds_to_the_centre": [{"ligand": "Cl", "count": 1, "distances_Å": {"Ge–Cl": 2.149}, "bond_order": 0.82, "relaxed_force_constant_N_per_m": 231, "ligand's_intrinsic_charge_e": -0.31}, {"ligand": "Cl", "count": 2, "distances_Å": {"Ge–Cl": 2.133}, "bond_order": 0.87, "relaxed_force_constant_N_per_m": 251, "ligand's_intrinsic_charge_e": -0.29}, {"ligand": "NiPr2", "count": 1, "distances_Å": {"Ge–N": 1.789}, "bond_order": 0.92, "relaxed_force_constant_N_per_m": 373, "ligand's_intrinsic_charge_e": -0.21}], "angles_degrees": {"Cl–Ge–Cl": [105, 106, 107], "Cl–Ge–N": [109, 114, 115]}, "centre's_charge_e": {"intrinsic": 1.09, "Bader": 2.04}, "dipole_moment_D": 3.33, "highest_filled_level_eV": -7.0, "orbital_gap_eV": 5.57, "zero_point_energy_kJ_per_mol": 524.8, "entropy_at_298_K_J_per_mol_K": 526, "strongest_harmonic_infrared_bands_[cm⁻¹,km/mol]": [[420, 70], [436, 73], [1214, 68], [1224, 57], [3134, 59]], "atoms_Å": "Ge 0.000 0.000 0.000; Cl -1.094 -0.060 -1.849; Cl -0.228 1.993 0.724; Cl -1.036 -1.283 1.347; C 1.443 -2.719 -0.963; C 2.263 -1.749 -0.124; C 2.463 -2.250 1.298; N 1.743 -0.376 -0.146; C 2.565 0.648 -0.809; C 3.856 0.884 -0.040; C 2.821 0.349 -2.281; H 0.443 -2.859 -0.546; H 1.339 -2.361 -1.987; H 1.923 -3.699 -0.986; H 3.251 -1.685 -0.587; H 1.509 -2.351 1.818; H 3.085 -1.557 1.864; H 2.949 -3.228 1.293; H 1.994 1.579 -0.758; H 4.492 -0.004 -0.040; H 3.642 1.152 0.994; H 4.425 1.694 -0.500; H 1.882 0.223 -2.822; H 3.373 1.170 -2.740; H 3.416 -0.558 -2.410"}}, {"species": "GeCl3(NHiPr)", "name": "trichloro(isopropylamino)germane", "formula": "C3H8Cl3GeN", "spin": "singlet", "starts_relaxed": {"by the learned potential": 24, "by DFT, until clearly higher": 3}, "in_PBE0-D3(BJ)": {"bonds_to_the_centre": [{"ligand": "Cl", "count": 2, "distances_Å": {"Ge–Cl": 2.123}, "bond_order": 0.89, "relaxed_force_constant_N_per_m": 266, "ligand's_intrinsic_charge_e": -0.28}, {"ligand": "Cl", "count": 1, "distances_Å": {"Ge–Cl": 2.144}, "bond_order": 0.83, "relaxed_force_constant_N_per_m": 239, "ligand's_intrinsic_charge_e": -0.31}, {"ligand": "NHiPr", "count": 1, "distances_Å": {"Ge–N": 1.787}, "bond_order": 0.93, "relaxed_force_constant_N_per_m": 363, "ligand's_intrinsic_charge_e": -0.23}], "angles_degrees": {"Cl–Ge–Cl": [106, 107, 111], "Cl–Ge–N": [108, 109, 117]}, "centre's_charge_e": {"intrinsic": 1.12, "Bader": 2.04}, "dipole_moment_D": 2.91, "highest_filled_level_eV": -7.7, "orbital_gap_eV": 6.17, "zero_point_energy_kJ_per_mol": 302.4, "entropy_at_298_K_J_per_mol_K": 456, "strongest_harmonic_infrared_bands_[cm⁻¹,km/mol]": [[436, 48], [448, 86], [502, 74], [1150, 51], [1192, 55]], "atoms_Å": "Ge 0.000 0.000 0.000; Cl -1.006 1.405 -1.233; Cl 2.097 0.341 -0.026; Cl -0.283 -1.937 -0.873; C -0.873 -1.901 2.935; C -0.105 -0.598 2.779; C -0.139 0.228 4.054; N -0.596 0.220 1.670; H -0.828 -2.499 2.024; H -0.469 -2.495 3.756; H -1.925 -1.697 3.157; H 0.941 -0.830 2.554; H 0.260 -0.342 4.895; H -1.168 0.509 4.298; H 0.444 1.141 3.938; H -1.586 0.419 1.720"}}, {"species": "propene", "name": "propene", "formula": "C3H6", "smiles": "C=CC", "spin": "singlet"}], "run_times": ["search over shapes, conformers and spins, with the learned potential OrbMol-v2, 3 runs (9 to 25 atoms): 18 to 183 s each on 4 vCPUs (AMD EPYC).", "PBE0-D3(BJ) relaxations and vibrations, in the DFT code (25 atoms): 235 s on 16 vCPUs (AMD EPYC).", "single points in four functionals, with PBE0's charges and bond orders, in the DFT code, 2 runs (25 atoms): 132 to 156 s each on 16 vCPUs (AMD EPYC).", "PBE0-D3(BJ) relaxations and vibrations, in the DFT code (16 atoms): 334 s on 8 vCPUs (AMD EPYC).", "single points in four functionals, with PBE0's charges and bond orders, in the DFT code (16 atoms): 165 s on 8 vCPUs (AMD EPYC).", "PBE0-D3(BJ) relaxations and vibrations, in the DFT code (9 atoms): 12 s on 4 vCPUs (AMD EPYC).", "single points in four functionals, with PBE0's charges and bond orders, in the DFT code (9 atoms): 27 s on 4 vCPUs (AMD EPYC).", "CCSD(T) in a triple-zeta basis, and MP2 in a quadruple-zeta one, in the DFT code, 2 runs (25 atoms): 39 to 42 s each on one H200.", "CCSD(T) in a triple-zeta basis, and MP2 in a quadruple-zeta one, in the DFT code (16 atoms): 446 s on 16 vCPUs (AMD EPYC).", "CCSD(T) in a triple-zeta basis, and MP2 in a quadruple-zeta one, in the DFT code (9 atoms): 7 s on 8 vCPUs (AMD EPYC).", "search for the saddle point, with the learned potential OrbMol-v2 (25 atoms): 782 s on 4 vCPUs (AMD EPYC).", "PBE0-D3(BJ) saddle search and vibrations, in the DFT code (25 atoms): 170 s on 16 vCPUs (AMD EPYC)."]}